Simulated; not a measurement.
{"formula": "K2LiHgCl5", "space_group": "Cmc2_1", "property": "Bader charges", "method": {"name": "r²SCAN+rVV10, with Bader's analysis of the density", "program": "our DFT code", "known_error": "In our tests on over 100 crystals, our DFT code's and VASP's mean charges of an element differed by 0.01 e in the median, and by about 0.3 e at most, in perchlorates, where our DFT code's match a calculation with all the electrons."}, "notes": ["Sites are numbered by element in the order of the structure's list, and are given only where an element's atoms differ by 0.05 e or more.", "A Bader charge is not an oxidation state: in a salt it's usually smaller, and in an alloy it also counts how the atoms share the space.", "Our own script averages the atoms' charges, and gives any maximum of the density on a bond between two like atoms of a non-metal or metalloid to those atoms.", "The values leave out spin–orbit coupling.", "The remaining notes are on the crystal's structure and ground state.", "The gap of a halide in r²SCAN+rVV10 is typically 25 to 35% too narrow, by our tests."], "values": {"mean_charges_e": {"K": 0.86, "Li": 0.9, "Hg": 0.94, "Cl": -0.71}, "charges_of_unlike_sites_e": {"Cl1": -0.72, "Cl2": -0.64, "Cl3": -0.7, "Cl4": -0.65, "Cl5": -0.85}, "mean_basin_volumes_Å3": {"K": 20.5, "Li": 3.6, "Hg": 20.1, "Cl": 32.6}}, "structure": {"cell": {"a": 4.137, "b": 17.414, "c": 12.636}, "sites": [["K", "4a", 0, 0.1077, 0], ["K", "4a", 0, 0.1292, 0.3755], ["Li", "4a", 0, 0.4413, 0.2504], ["Hg", "4a", 0, 0.209, 0.6668], ["Cl", "4a", 0, 0.0593, 0.6567], ["Cl", "4a", 0, 0.287, 0.0246], ["Cl", "4a", 0, 0.3091, 0.3159], ["Cl", "4a", 0, 0.3535, 0.6841], ["Cl", "4a", 0, 0.4967, 0.9084]], "relaxed_in": "r²SCAN+rVV10", "starting_structure": "a calculated one from the Alexandria database"}, "ground_state": {"method": "r²SCAN+rVV10", "program": "our DFT code", "energy_above_hull_meV_per_atom": 11, "magnetic_order": "none"}, "run_times": {"this_property": ["Our DFT code, r²SCAN+rVV10 single point with Bader charges (18 atoms, 120 k-points): 25 s on 16 vCPUs (Intel Xeon)."]}}